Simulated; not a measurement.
{"material": "AuGa₂ on Ge(001)", "family": "metallic compounds on silicon and germanium", "design": {"semiconductor": "Ge", "face": "(001)", "contact": "AuGa2"}, "name": "AuGa₂ on Ge(001)", "semiconductor": "Ge", "semiconductor_face": "(001)", "contact": "AuGa2", "contact_structure": "fluorite type", "contact_space_group": "Fm-3m", "spin": "none, so any magnetic order is left out", "terminating_element": null, "segregated_element": null, "method": "Periodic cells of alternating semiconductor and contact, each with two interfaces and its own orientation of the contact, which takes the strain. The learned potential PET-MAD chose each cell's endings and arrangement. Our DFT code then relaxed all but the semiconductor's middle in r²SCAN (PAW, 480 eV). A barrier joins r²SCAN's Fermi level to the bulk's HSE06 band edges through the electrostatic potential in that middle, with spin–orbit coupling in the valence edge. It and the interface energy are means of the cell's two interfaces. The interface energy is against the bulk semiconductor and the strained contact, whose strain energy is the learned potential's, at the chemical potentials given, which are in the middle of any range that is left free, and against the pure element for any added atoms. That with no reservoir has each cell at the potentials that favour it least, of those that the two crystals allow. A relaxation has settled once its forces are under 0.12 eV/Å and the next step promises under 0.03 eV, or once they are under 0.35 eV/Å and two steps have gained under 0.03 eV.", "check_against_measurements": {"summary": "This method failed its comparison with measurements on such contacts. Against published barriers of 12 compound contacts on Si and Ge, half of them sputtered nitrides and most with one reading, it was 0.30 eV off (root mean square). The difference between two contacts was 0.36 eV off, which is worse than the 0.26 eV of predicting none, and had the right sign in only 7 of 18 pairs that differ by 0.2 eV or more. Three of the nitrides, including the worst miss, had an amorphous layer at the interface, which the calculation lacks, but it fails without them too. SiGe and interface energies are unchecked. So these values are this method's, and aren't known to be a real contact's.", "properties": {}}, "known_limit": "In the comparison with measurements, six of the seven contacts on Ge whose electron barriers were calculated under 0.35 eV measure 0.49 to 0.60 eV. So a low calculated electron barrier on Ge, or a high one for holes, is probably not a real contact's.", "notes": ["every interface is clean and at 0 K; the search lets the outer 3 to 4 Å of each crystal mix, which for a reactive metal can take up most or all of the contact, as that may be only 11 Å thick", "the search is short and can miss the lowest arrangement, and the barriers have no image lowering or band bending", "the k-mesh is shifted to leave out the zone's centre, so states at a band's very edge aren't sampled; a negative barrier means that the Fermi level lies in the band, and its size is rough", "VASP supplied the band edges' small steps from the k-mesh to the true extrema, and the spin–orbit shift"], "caution": "Some of these results are doubtful; see the notes after them.", "electron_barrier_eV": 0.67, "hole_barrier_eV": -0.02, "hse06_band_gap_eV": 0.65, "interface_energy_J_per_m2": 0.64, "interface_energy_with_no_reservoir_J_per_m2": 0.71, "values_are": "means over the cells", "cells_without_a_result": 0, "barrier_standard_error_eV": 0.07, "barrier_standard_error_is": "from the 0.14 eV by which such a contact's cells usually scatter", "chemical_potentials_against_the_elements_eV": {"Ge": 0.0, "Au": -0.34, "Ga": -0.17}, "cells": [{"contact_face": "(100)", "contact_strains_percent": [-7.0, -7.0], "area_angstrom2": 64.4, "formula": "Au20Ga32Ge76", "electron_barrier_eV": 0.61, "hole_barrier_eV": 0.05, "interface_energy_J_per_m2": 0.44, "k_mesh": [4, 4, 1], "largest_force_eV_per_angstrom": 0.031, "relaxation_settled": true, "thickest_mixed_layer_angstrom": 0.0, "contact_atoms": 52, "contact_atoms_over_3.6_angstrom_from_the_semiconductors": 36, "structure_from_the_learned_potential": {"lattice_angstrom": [[8.027, 0.0, 0.0], [0.0, 8.027, 0.0], [-0.017, -0.01, 42.284]], "species": ["Ga", "Ga", "Ga", "Ga", "Ga", "Ga", "Ga", "Ga", "Au", "Au", "Au", "Au", "Ge", "Ge", "Ge", "Ge", "Ge", "Ge", "Ge", "Ge", "Ge", "Ge", "Ge", "Ge", "Ge", "Ge", "Ge", "Ge", "Ge", "Ge", "Ge", "Ge", "Ge", "Ge", "Ge", "Ge", "Ge", "Ge", "Ge", "Ge", "Ge", "Ge", "Ge", "Ge", "Ge", "Ge", "Ge", "Ge", "Ge", "Ge", "Ge", "Ge", "Ge", "Ge", "Ge", "Ge", "Ge", "Ge", "Ge", "Ge", "Ge", "Ge", "Ge", "Ge", "Ge", "Ge", "Ge", "Ge", "Ge", "Ge", "Ge", "Ge", "Ge", "Ge", "Ge", "Ge", "Ge", "Ge", "Ge", "Ge", "Ge", "Ge", "Ge", "Ge", "Ge", "Ge", "Ge", "Ge", "Au", "Au", "Au", "Au", "Ga", "Ga", "Ga", "Ga", "Ga", "Ga", "Ga", "Ga", "Au", "Au", "Au", "Au", "Ga", "Ga", "Ga", "Ga", "Ga", "Ga", "Ga", "Ga", "Au", "Au", "Au", "Au", "Ga", "Ga", "Ga", "Ga", "Ga", "Ga", "Ga", "Ga", "Au", "Au", "Au", "Au"], "cartesian_positions_angstrom": [[6.03, 2.02, -16.048], [2.016, 6.033, -16.048], [2.016, 2.02, -16.048], [6.03, 6.033, -16.048], [4.026, 4.025, -16.038], [4.026, 8.039, -16.038], [8.039, 8.039, -16.038], [8.039, 4.025, -16.038], [6.033, 8.038, -14.364], [2.02, 4.025, -14.364], [2.02, 8.038, -14.364], [6.033, 4.025, -14.364], [4.027, 8.034, -12.827], [8.04, 8.034, -12.827], [8.04, 4.02, -12.827], [4.027, 4.02, -12.827], [4.022, 6.028, -11.397], [4.023, 2.014, -11.396], [8.036, 2.015, -11.395], [8.036, 6.028, -11.396], [6.028, 6.028, -9.971], [6.028, 2.014, -9.97], [2.016, 6.027, -9.971], [2.016, 2.014, -9.97], [6.027, 4.021, -8.536], [6.027, 8.033, -8.536], [2.012, 4.021, -8.536], [2.012, 8.033, -8.536], [4.018, 0.005, -7.11], [8.032, 4.017, -7.108], [4.018, 4.017, -7.11], [8.032, 0.005, -7.108], [4.014, 6.024, -5.682], [4.014, 2.01, -5.681], [0.001, 6.024, -5.682], [0.001, 2.01, -5.681], [6.02, 2.007, -4.257], [6.02, 6.02, -4.257], [2.007, 2.007, -4.257], [2.007, 6.02, -4.257], [6.02, 4.013, -2.838], [6.02, 8.027, -2.838], [2.007, 4.013, -2.838], [2.007, 8.027, -2.838], [0.0, 0.0, -1.419], [0.0, 4.013, -1.419], [4.013, 0.0, -1.419], [4.013, 4.013, -1.419], [0.0, 2.007, 0.0], [0.0, 6.02, 0.0], [4.013, 2.007, 0.0], [4.013, 6.02, 0.0], [2.007, 6.02, 1.419], [2.007, 2.007, 1.419], [6.02, 6.02, 1.419], [6.02, 2.007, 1.419], [2.007, 8.027, 2.838], [2.007, 4.013, 2.838], [6.02, 8.027, 2.838], [6.02, 4.013, 2.838], [4.013, 4.013, 4.257], [4.013, 0.0, 4.257], [8.027, 4.013, 4.257], [8.027, 0.0, 4.257], [4.01, 6.02, 5.682], [4.01, 2.006, 5.682], [8.023, 6.02, 5.682], [8.023, 2.006, 5.682], [6.015, 6.016, 7.108], [2.002, 6.016, 7.108], [2.002, 2.003, 7.11], [6.015, 2.003, 7.11], [1.998, 8.021, 8.536], [6.012, 8.021, 8.536], [6.012, 4.01, 8.536], [1.998, 4.01, 8.536], [4.004, 8.021, 9.97], [4.004, 4.006, 9.97], [8.017, 8.021, 9.971], [8.017, 4.006, 9.971], [4.002, 6.012, 11.396], [4.003, 1.999, 11.397], [8.016, 6.012, 11.396], [8.016, 1.999, 11.397], [1.995, 6.016, 12.826], [1.995, 2.003, 12.827], [6.008, 6.016, 12.826], [6.008, 2.003, 12.827], [1.995, 4.008, 14.364], [1.995, 8.022, 14.364], [6.008, 8.022, 14.364], [6.008, 4.008, 14.364], [1.997, 2.001, 16.034], [6.01, 6.014, 16.034], [6.01, 2.001, 16.034], [1.997, 6.014, 16.034], [4.002, 8.025, 16.043], [8.015, 4.012, 16.043], [8.015, 8.025, 16.043], [4.002, 4.012, 16.043], [4.004, 2.005, 17.758], [4.004, 6.018, 17.758], [8.018, 2.005, 17.758], [8.018, 6.018, 17.758], [6.01, 2.007, 19.446], [4.005, 4.012, 19.444], [6.01, 6.02, 19.446], [4.005, 8.026, 19.444], [1.997, 2.007, 19.446], [8.018, 4.012, 19.444], [1.997, 6.02, 19.446], [8.018, 8.026, 19.444], [1.999, 8.026, 21.141], [1.999, 4.013, 21.141], [6.012, 8.026, 21.141], [6.012, 4.013, 21.141], [4.005, 8.029, 22.835], [2.0, 2.007, 22.835], [4.005, 4.015, 22.835], [2.0, 6.02, 22.835], [8.018, 8.029, 22.835], [6.013, 2.007, 22.835], [8.018, 4.015, 22.835], [6.013, 6.02, 22.835], [8.02, 6.021, 24.524], [8.02, 2.008, 24.524], [4.006, 6.021, 24.524], [4.006, 2.008, 24.524]]}, "structure_relaxed_in_r2scan": {"lattice_angstrom": [[8.027, 0.0, 0.0], [0.0, 8.027, 0.0], [-0.016, -0.009, 42.258]], "species": ["Ga", "Ga", "Ga", "Ga", "Ga", "Ga", "Ga", "Ga", "Au", "Au", "Au", "Au", "Ge", "Ge", "Ge", "Ge", "Ge", "Ge", "Ge", "Ge", "Ge", "Ge", "Ge", "Ge", "Ge", "Ge", "Ge", "Ge", "Ge", "Ge", "Ge", "Ge", "Ge", "Ge", "Ge", "Ge", "Ge", "Ge", "Ge", "Ge", "Ge", "Ge", "Ge", "Ge", "Ge", "Ge", "Ge", "Ge", "Ge", "Ge", "Ge", "Ge", "Ge", "Ge", "Ge", "Ge", "Ge", "Ge", "Ge", "Ge", "Ge", "Ge", "Ge", "Ge", "Ge", "Ge", "Ge", "Ge", "Ge", "Ge", "Ge", "Ge", "Ge", "Ge", "Ge", "Ge", "Ge", "Ge", "Ge", "Ge", "Ge", "Ge", "Ge", "Ge", "Ge", "Ge", "Ge", "Ge", "Au", "Au", "Au", "Au", "Ga", "Ga", "Ga", "Ga", "Ga", "Ga", "Ga", "Ga", "Au", "Au", "Au", "Au", "Ga", "Ga", "Ga", "Ga", "Ga", "Ga", "Ga", "Ga", "Au", "Au", "Au", "Au", "Ga", "Ga", "Ga", "Ga", "Ga", "Ga", "Ga", "Ga", "Au", "Au", "Au", "Au"], "cartesian_positions_angstrom": [[6.028, 2.016, -16.036], [2.015, 6.029, -16.036], [2.015, 2.016, -16.036], [6.028, 6.029, -16.036], [4.022, 4.022, -16.023], [4.022, 8.036, -16.023], [8.035, 8.036, -16.023], [8.035, 4.022, -16.023], [6.028, 8.035, -14.361], [2.015, 4.022, -14.361], [2.015, 8.035, -14.361], [6.028, 4.022, -14.361], [4.022, 8.032, -12.827], [8.035, 8.032, -12.827], [8.035, 4.018, -12.827], [4.022, 4.018, -12.827], [4.019, 6.025, -11.412], [4.019, 2.011, -11.412], [8.033, 2.011, -11.411], [8.033, 6.025, -11.411], [6.025, 6.024, -9.979], [6.025, 2.011, -9.978], [2.013, 6.024, -9.979], [2.013, 2.01, -9.978], [6.024, 4.017, -8.548], [6.024, 8.03, -8.548], [2.01, 4.017, -8.548], [2.01, 8.03, -8.548], [4.017, 0.003, -7.119], [8.03, 4.015, -7.118], [4.017, 4.015, -7.119], [8.03, 0.003, -7.118], [4.014, 6.022, -5.688], [4.014, 2.009, -5.687], [0.001, 6.022, -5.687], [0.001, 2.009, -5.687], [6.02, 2.007, -4.257], [6.02, 6.02, -4.257], [2.007, 2.007, -4.257], [2.007, 6.02, -4.257], [6.02, 4.013, -2.838], [6.02, 8.027, -2.838], [2.007, 4.013, -2.838], [2.007, 8.027, -2.838], [0.0, 0.0, -1.419], [0.0, 4.013, -1.419], [4.013, 0.0, -1.419], [4.013, 4.013, -1.419], [0.0, 2.007, 0.0], [0.0, 6.02, 0.0], [4.013, 2.007, 0.0], [4.013, 6.02, 0.0], [2.007, 6.02, 1.419], [2.007, 2.007, 1.419], [6.02, 6.02, 1.419], [6.02, 2.007, 1.419], [2.007, 8.027, 2.838], [2.007, 4.013, 2.838], [6.02, 8.027, 2.838], [6.02, 4.013, 2.838], [4.013, 4.013, 4.257], [4.013, 0.0, 4.257], [8.027, 4.013, 4.257], [8.027, 0.0, 4.257], [4.01, 6.02, 5.687], [4.01, 2.006, 5.688], [8.024, 6.02, 5.688], [8.024, 2.006, 5.688], [6.016, 6.018, 7.119], [2.003, 6.018, 7.119], [2.003, 2.005, 7.12], [6.016, 2.005, 7.12], [2.001, 8.024, 8.55], [6.014, 8.024, 8.55], [6.014, 4.012, 8.55], [2.001, 4.012, 8.55], [4.007, 8.025, 9.981], [4.007, 4.01, 9.981], [8.02, 8.024, 9.981], [8.02, 4.01, 9.981], [4.005, 6.017, 11.414], [4.005, 2.004, 11.415], [8.018, 6.017, 11.414], [8.018, 2.004, 11.415], [1.998, 6.017, 12.831], [1.998, 2.004, 12.831], [6.011, 6.017, 12.831], [6.011, 2.004, 12.831], [1.997, 4.01, 14.366], [1.997, 8.023, 14.366], [6.01, 8.023, 14.366], [6.01, 4.01, 14.366], [1.998, 2.003, 16.028], [6.011, 6.017, 16.028], [6.011, 2.003, 16.028], [1.998, 6.017, 16.028], [4.004, 8.025, 16.041], [8.017, 4.011, 16.041], [8.017, 8.025, 16.041], [4.004, 4.011, 16.041], [4.004, 2.006, 17.748], [4.004, 6.019, 17.748], [8.018, 2.006, 17.748], [8.018, 6.019, 17.748], [6.011, 2.006, 19.463], [4.005, 4.012, 19.438], [6.011, 6.02, 19.463], [4.005, 8.026, 19.438], [1.997, 2.006, 19.463], [8.018, 4.012, 19.438], [1.997, 6.02, 19.463], [8.018, 8.026, 19.438], [1.998, 8.026, 21.133], [1.998, 4.013, 21.133], [6.012, 8.026, 21.133], [6.012, 4.013, 21.133], [4.005, 8.027, 22.804], [1.999, 2.006, 22.829], [4.005, 4.014, 22.804], [1.999, 6.02, 22.829], [8.018, 8.027, 22.804], [6.012, 2.006, 22.829], [8.018, 4.014, 22.804], [6.012, 6.02, 22.829], [8.019, 6.02, 24.518], [8.019, 2.007, 24.517], [4.005, 6.02, 24.518], [4.005, 2.007, 24.517]]}}, {"contact_face": "(100)", "contact_strains_percent": [4.0, 4.0], "area_angstrom2": 80.5, "formula": "Au16Ga33Ge82", "electron_barrier_eV": 0.69, "hole_barrier_eV": -0.04, "interface_energy_J_per_m2": 0.73, "rough_electron_barriers_at_the_semiconductors_upper_and_lower_faces_from_the_field_in_its_middle_eV": [0.78, 0.61], "k_mesh": [4, 4, 1], "largest_force_eV_per_angstrom": 0.063, "relaxation_settled": true, "thickest_mixed_layer_angstrom": 0.0, "contact_atoms": 49, "contact_atoms_over_3.6_angstrom_from_the_semiconductors": 33, "structure_from_the_learned_potential": {"lattice_angstrom": [[4.013, 8.027, 0.0], [-8.027, 4.013, 0.0], [-0.491, -0.047, 35.538]], "species": ["Ga", "Ga", "Ga", "Ga", "Ga", "Ga", "Ga", "Ga", "Au", "Au", "Au", "Au", "Ga", "Ga", "Ga", "Ga", "Ge", "Ge", "Ge", "Ge", "Ge", "Ge", "Ge", "Ge", "Ge", "Ge", "Ge", "Ge", "Ge", "Ge", "Ge", "Ge", "Ge", "Ge", "Ge", "Ge", "Ge", "Ge", "Ge", "Ge", "Ge", "Ge", "Ge", "Ge", "Ge", "Ge", "Ge", "Ge", "Ge", "Ge", "Ge", "Ge", "Ge", "Ge", "Ge", "Ge", "Ge", "Ge", "Ge", "Ge", "Ge", "Ge", "Ge", "Ge", "Ge", "Ge", "Ge", "Ge", "Ge", "Ge", "Ge", "Ge", "Ge", "Ge", "Ge", "Ge", "Ge", "Ge", "Ge", "Ge", "Ge", "Ge", "Ge", "Ge", "Ge", "Ge", "Ge", "Ge", "Ge", "Ge", "Ge", "Ge", "Ge", "Ge", "Ge", "Ge", "Ge", "Ga", "Ge", "Ga", "Ga", "Ga", "Ga", "Au", "Au", "Au", "Au", "Ga", "Ga", "Ga", "Ga", "Ga", "Ga", "Ga", "Ga", "Au", "Au", "Au", "Au", "Ga", "Ga", "Ga", "Ga", "Ga", "Ga", "Ga", "Ga", "Au", "Au", "Au", "Au"], "cartesian_positions_angstrom": [[-4.226, 4.838, -15.386], [-3.591, 11.861, -15.312], [-0.102, 2.837, -15.239], [-2.367, 8.871, -15.138], [-5.457, 7.78, -15.147], [-1.322, 6.118, -15.088], [0.416, 9.791, -15.03], [1.384, 7.062, -14.924], [-2.226, 3.823, -14.233], [-4.586, 9.875, -14.024], [-6.203, 5.588, -13.976], [-0.588, 7.991, -13.298], [-4.342, 4.099, -12.684], [-0.275, 3.961, -12.639], [-3.231, 8.052, -12.618], [-7.641, 3.963, -12.582], [-0.009, 6.163, -11.593], [-0.144, 9.9, -11.606], [-3.947, 6.078, -11.357], [0.024, 1.986, -11.301], [-3.937, 9.995, -11.245], [-2.122, 1.966, -10.067], [1.957, 6.061, -10.039], [-1.922, 6.0, -9.97], [-5.968, 6.093, -9.918], [-1.918, 10.016, -9.877], [-2.017, 3.97, -8.582], [1.988, 8.036, -8.565], [1.988, 4.086, -8.53], [-5.975, 4.052, -8.516], [-1.979, 7.989, -8.496], [4.014, 8.039, -7.139], [-0.022, 4.001, -7.123], [-4.015, 8.047, -7.11], [-3.985, 4.024, -7.096], [0.018, 8.015, -7.086], [0.005, 10.035, -5.678], [-4.012, 6.036, -5.681], [-4.011, 10.052, -5.688], [0.001, 2.003, -5.687], [-0.002, 6.003, -5.679], [2.007, 6.02, -4.257], [-2.007, 2.007, -4.257], [-2.007, 6.02, -4.257], [-2.007, 10.033, -4.257], [-6.02, 6.02, -4.257], [2.007, 8.027, -2.838], [-2.007, 4.013, -2.838], [-2.007, 8.027, -2.838], [-6.02, 4.013, -2.838], [-6.02, 8.027, -2.838], [-4.013, 8.027, -1.419], [0.0, 0.0, -1.419], [0.0, 4.013, -1.419], [0.0, 8.027, -1.419], [-4.013, 4.013, -1.419], [-4.013, 10.033, 0.0], [0.0, 2.007, 0.0], [0.0, 6.02, 0.0], [0.0, 10.033, 0.0], [-4.013, 6.02, 0.0], [-2.007, 6.02, 1.419], [-2.007, 10.033, 1.419], [-6.02, 6.02, 1.419], [2.007, 6.02, 1.419], [-2.007, 2.007, 1.419], [-2.007, 8.027, 2.838], [-6.02, 4.013, 2.838], [-6.02, 8.027, 2.838], [2.007, 8.027, 2.838], [-2.007, 4.013, 2.838], [0.0, 4.013, 4.257], [0.0, 8.027, 4.257], [-4.013, 4.013, 4.257], [-4.013, 8.027, 4.257], [0.0, 0.0, 4.257], [-0.019, 6.011, 5.686], [0.001, 10.033, 5.652], [-4.013, 6.027, 5.685], [-4.025, 10.038, 5.694], [0.013, 2.002, 5.707], [-1.984, 10.076, 7.077], [-2.038, 1.964, 7.089], [-2.022, 6.016, 7.122], [1.978, 5.986, 7.122], [-5.99, 6.035, 7.15], [-2.004, 8.084, 8.49], [-2.048, 3.96, 8.515], [1.945, 7.99, 8.534], [-5.945, 4.019, 8.563], [-6.018, 8.028, 8.626], [-0.003, 0.026, 9.84], [-0.073, 3.926, 9.972], [-3.946, 8.07, 10.0], [-0.06, 8.059, 10.033], [-3.972, 3.957, 10.113], [-0.654, 5.949, 11.215], [-3.23, 6.077, 11.251], [-3.914, 10.139, 11.328], [-0.132, 1.925, 11.404], [0.046, 9.982, 11.617], [-5.817, 5.262, 12.18], [1.862, 6.701, 12.222], [-2.129, 10.725, 13.069], [-1.903, 1.176, 13.119], [0.209, 5.175, 13.507], [-4.145, 6.715, 13.562], [-3.98, 12.01, 14.507], [-0.029, 9.929, 14.46], [-0.802, 3.039, 14.508], [-3.068, 8.823, 14.539], [-1.975, 5.907, 14.606], [-5.983, 7.987, 14.768], [-5.121, 4.562, 14.698], [1.225, 7.272, 14.766], [-2.958, 3.843, 15.986], [-6.976, 5.909, 16.125], [-0.946, 7.933, 15.998], [-4.932, 10.028, 16.136], [-1.89, 5.885, 17.446], [-4.958, 4.864, 17.466], [-5.915, 7.935, 17.538], [-0.964, 2.954, 17.464], [0.017, 9.922, 17.477], [-2.945, 8.886, 17.422], [-3.972, 11.99, 17.51], [1.039, 6.991, 17.584], [1.988, 9.013, 18.966], [-1.995, 10.842, 18.916], [0.115, 4.963, 18.919], [-3.862, 6.898, 18.859]]}, "structure_relaxed_in_r2scan": {"lattice_angstrom": [[4.013, 8.027, 0.0], [-8.027, 4.013, 0.0], [-0.532, -0.053, 35.523]], "species": ["Ga", "Ga", "Ga", "Ga", "Ga", "Ga", "Ga", "Ga", "Au", "Au", "Au", "Au", "Ga", "Ga", "Ga", "Ga", "Ge", "Ge", "Ge", "Ge", "Ge", "Ge", "Ge", "Ge", "Ge", "Ge", "Ge", "Ge", "Ge", "Ge", "Ge", "Ge", "Ge", "Ge", "Ge", "Ge", "Ge", "Ge", "Ge", "Ge", "Ge", "Ge", "Ge", "Ge", "Ge", "Ge", "Ge", "Ge", "Ge", "Ge", "Ge", "Ge", "Ge", "Ge", "Ge", "Ge", "Ge", "Ge", "Ge", "Ge", "Ge", "Ge", "Ge", "Ge", "Ge", "Ge", "Ge", "Ge", "Ge", "Ge", "Ge", "Ge", "Ge", "Ge", "Ge", "Ge", "Ge", "Ge", "Ge", "Ge", "Ge", "Ge", "Ge", "Ge", "Ge", "Ge", "Ge", "Ge", "Ge", "Ge", "Ge", "Ge", "Ge", "Ge", "Ge", "Ge", "Ge", "Ga", "Ge", "Ga", "Ga", "Ga", "Ga", "Au", "Au", "Au", "Au", "Ga", "Ga", "Ga", "Ga", "Ga", "Ga", "Ga", "Ga", "Au", "Au", "Au", "Au", "Ga", "Ga", "Ga", "Ga", "Ga", "Ga", "Ga", "Ga", "Au", "Au", "Au", "Au"], "cartesian_positions_angstrom": [[-4.297, 4.848, -15.347], [-3.58, 11.846, -15.316], [-0.068, 2.868, -15.249], [-2.329, 8.873, -15.117], [-5.411, 7.802, -15.181], [-1.281, 6.113, -15.057], [0.408, 9.739, -14.985], [1.422, 7.068, -14.931], [-2.227, 3.796, -14.235], [-4.551, 9.876, -13.979], [-6.247, 5.619, -13.933], [-0.579, 7.978, -13.279], [-4.323, 4.097, -12.692], [-0.258, 3.98, -12.633], [-3.231, 8.026, -12.621], [-7.643, 3.96, -12.56], [-0.034, 6.168, -11.54], [-0.141, 9.91, -11.583], [-3.942, 6.073, -11.328], [0.01, 1.998, -11.276], [-3.997, 9.975, -11.231], [-2.14, 1.961, -10.042], [1.924, 6.052, -9.999], [-1.935, 5.995, -9.934], [-5.973, 6.085, -9.911], [-1.94, 10.012, -9.894], [-2.018, 3.97, -8.563], [1.985, 8.032, -8.545], [1.981, 4.067, -8.512], [-5.985, 4.041, -8.52], [-1.995, 7.997, -8.486], [4.015, 8.036, -7.134], [-0.023, 3.991, -7.109], [-4.024, 8.042, -7.101], [-3.996, 4.019, -7.094], [0.007, 8.02, -7.08], [0.003, 10.036, -5.675], [-4.015, 6.032, -5.678], [-4.011, 10.049, -5.686], [0.002, 1.996, -5.68], [-0.006, 6.003, -5.678], [2.007, 6.02, -4.257], [-2.007, 2.007, -4.257], [-2.007, 6.02, -4.257], [-2.007, 10.033, -4.257], [-6.02, 6.02, -4.257], [2.007, 8.027, -2.838], [-2.007, 4.013, -2.838], [-2.007, 8.027, -2.838], [-6.02, 4.013, -2.838], [-6.02, 8.027, -2.838], [-4.013, 8.027, -1.419], [0.0, 0.0, -1.419], [0.0, 4.013, -1.419], [0.0, 8.027, -1.419], [-4.013, 4.013, -1.419], [-4.013, 10.033, 0.0], [0.0, 2.007, 0.0], [0.0, 6.02, 0.0], [0.0, 10.033, 0.0], [-4.013, 6.02, 0.0], [-2.007, 6.02, 1.419], [-2.007, 10.033, 1.419], [-6.02, 6.02, 1.419], [2.007, 6.02, 1.419], [-2.007, 2.007, 1.419], [-2.007, 8.027, 2.838], [-6.02, 4.013, 2.838], [-6.02, 8.027, 2.838], [2.007, 8.027, 2.838], [-2.007, 4.013, 2.838], [0.0, 4.013, 4.257], [0.0, 8.027, 4.257], [-4.013, 4.013, 4.257], [-4.013, 8.027, 4.257], [0.0, 0.0, 4.257], [-0.013, 6.01, 5.688], [-0.001, 10.033, 5.644], [-4.015, 6.028, 5.684], [-4.028, 10.035, 5.691], [0.005, 2.008, 5.705], [-1.984, 10.06, 7.064], [-2.044, 1.987, 7.088], [-2.019, 6.021, 7.122], [1.984, 5.994, 7.125], [-5.998, 6.039, 7.14], [-2.004, 8.079, 8.491], [-2.041, 3.981, 8.526], [1.943, 8.014, 8.521], [-5.944, 4.008, 8.526], [-6.023, 8.028, 8.61], [0.008, 0.017, 9.805], [-0.059, 3.944, 9.988], [-3.961, 8.063, 9.992], [-0.043, 8.063, 10.029], [-4.007, 3.962, 10.119], [-0.675, 5.964, 11.209], [-3.219, 6.097, 11.267], [-3.91, 10.133, 11.291], [-0.114, 1.916, 11.357], [0.066, 9.985, 11.607], [-5.757, 5.204, 12.032], [1.864, 6.77, 12.128], [-2.149, 10.684, 13.072], [-1.874, 1.205, 13.103], [0.258, 5.208, 13.468], [-4.196, 6.699, 13.561], [-3.979, 12.024, 14.473], [-0.039, 9.924, 14.418], [-0.804, 3.073, 14.495], [-3.075, 8.788, 14.535], [-1.983, 5.864, 14.554], [-5.978, 8.031, 14.803], [-5.142, 4.538, 14.655], [1.282, 7.259, 14.763], [-2.978, 3.826, 15.966], [-6.948, 5.924, 16.095], [-0.927, 7.902, 15.918], [-4.897, 10.031, 16.198], [-1.895, 5.884, 17.405], [-4.932, 4.872, 17.454], [-5.896, 7.928, 17.561], [-0.964, 2.951, 17.448], [-0.005, 9.9, 17.446], [-2.894, 8.825, 17.441], [-3.976, 12.043, 17.514], [1.011, 6.988, 17.578], [1.955, 9.04, 18.967], [-2.001, 10.842, 18.898], [0.098, 4.964, 18.91], [-3.841, 6.85, 18.894]]}}, {"contact_face": "(110)", "contact_strains_percent": [-1.3, -7.0], "area_angstrom2": 96.6, "formula": "Au21Ga45Ge108", "electron_barrier_eV": 0.67, "hole_barrier_eV": -0.02, "interface_energy_J_per_m2": 0.74, "k_mesh": [6, 2, 1], "largest_force_eV_per_angstrom": 0.053, "relaxation_settled": true, "thickest_mixed_layer_angstrom": 0.0, "contact_atoms": 66, "contact_atoms_over_3.6_angstrom_from_the_semiconductors": 46, "structure_from_the_learned_potential": {"lattice_angstrom": [[4.013, 4.013, 0.0], [-12.04, 12.04, 0.0], [3.235, -2.847, 38.872]], "species": ["Ga", "Ga", "Ga", "Ga", "Au", "Au", "Au", "Ga", "Ga", "Ga", "Ga", "Au", "Au", "Ga", "Ga", "Ga", "Ga", "Ga", "Ge", "Ge", "Ge", "Ge", "Ge", "Ge", "Ge", "Ge", "Ge", "Ge", "Ge", "Ge", "Ge", "Ge", "Ge", "Ge", "Ge", "Ge", "Ge", "Ge", "Ge", "Ge", "Ge", "Ge", "Ge", "Ge", "Ge", "Ge", "Ge", "Ge", "Ge", "Ge", "Ge", "Ge", "Ge", "Ge", "Ge", "Ge", "Ge", "Ge", "Ge", "Ge", "Ge", "Ge", "Ge", "Ge", "Ge", "Ge", "Ge", "Ge", "Ge", "Ge", "Ge", "Ge", "Ge", "Ge", "Ge", "Ge", "Ge", "Ge", "Ge", "Ge", "Ge", "Ge", "Ge", "Ge", "Ge", "Ge", "Ge", "Ge", "Ge", "Ge", "Ge", "Ge", "Ge", "Ge", "Ge", "Ge", "Ge", "Ge", "Ge", "Ge", "Ge", "Ge", "Ge", "Ge", "Ge", "Ge", "Ge", "Ge", "Ge", "Ge", "Ge", "Ge", "Ge", "Ge", "Ge", "Ge", "Ge", "Ge", "Ge", "Ge", "Ge", "Ge", "Ge", "Ge", "Ge", "Ge", "Ga", "Ga", "Ga", "Ga", "Au", "Au", "Ga", "Ga", "Ga", "Au", "Au", "Ga", "Ga", "Au", "Au", "Ga", "Au", "Ga", "Au", "Ga", "Ga", "Ga", "Ga", "Ga", "Au", "Au", "Au", "Au", "Ga", "Ga", "Ga", "Ga", "Ga", "Ga", "Ga", "Ga", "Au", "Au", "Au", "Au", "Ga", "Ga", "Ga", "Ga", "Ga", "Ga", "Ga", "Ga"], "cartesian_positions_angstrom": [[-0.227, 4.839, -15.164], [-8.448, 8.615, -14.948], [-11.178, 11.449, -14.917], [-3.175, 7.587, -14.989], [-6.963, 12.876, -14.951], [-0.607, 7.394, -15.013], [2.24, 4.069, -14.778], [-2.033, 2.66, -14.765], [-6.419, 10.34, -14.691], [-5.229, 5.877, -14.715], [-9.547, 13.534, -14.706], [-3.827, 10.088, -14.565], [-0.729, 3.935, -12.893], [-4.62, 7.968, -12.791], [-7.153, 8.096, -12.755], [-0.189, 0.164, -12.721], [-8.09, 12.185, -12.782], [-3.53, 3.88, -12.73], [-3.947, 10.047, -11.51], [-8.042, 10.074, -11.515], [-3.907, 5.969, -11.456], [0.018, 5.844, -11.397], [-8.061, 14.172, -11.354], [-0.049, 2.132, -11.303], [-6.002, 10.13, -10.07], [-1.939, 9.954, -10.041], [-6.004, 14.063, -9.997], [-1.965, 6.047, -9.953], [1.989, 2.059, -9.911], [1.974, 5.957, -9.886], [-5.998, 8.041, -8.66], [-10.02, 12.048, -8.541], [-2.036, 4.015, -8.535], [-5.996, 12.068, -8.554], [-1.997, 8.03, -8.516], [2.006, 4.002, -8.431], [-7.983, 8.035, -7.159], [-4.034, 8.042, -7.144], [-8.006, 12.044, -7.121], [-0.036, 4.009, -7.082], [-0.005, 8.04, -7.087], [-12.011, 12.029, -7.077], [-8.019, 10.029, -5.699], [-8.02, 14.034, -5.672], [-4.018, 6.045, -5.686], [-4.012, 10.046, -5.704], [-0.0, 2.003, -5.668], [-0.004, 6.026, -5.674], [-2.007, 10.033, -4.257], [-6.02, 10.033, -4.257], [2.007, 6.02, -4.257], [-2.007, 6.02, -4.257], [-6.02, 14.047, -4.257], [-10.033, 14.047, -4.257], [-6.02, 8.027, -2.838], [-6.02, 12.04, -2.838], [-2.007, 4.013, -2.838], [-2.007, 8.027, -2.838], [-10.033, 12.04, -2.838], [2.007, 4.013, -2.838], [0.0, 8.027, -1.419], [-4.013, 8.027, -1.419], [-8.027, 16.053, -1.419], [0.0, 4.013, -1.419], [-4.013, 12.04, -1.419], [-8.027, 12.04, -1.419], [-4.013, 6.02, 0.0], [-4.013, 10.033, 0.0], [0.0, 2.007, 0.0], [0.0, 6.02, 0.0], [-8.027, 10.033, 0.0], [-8.027, 14.047, 0.0], [2.007, 6.02, 1.419], [-2.007, 6.02, 1.419], [-6.02, 14.047, 1.419], [-10.033, 14.047, 1.419], [-2.007, 10.033, 1.419], [-6.02, 10.033, 1.419], [-2.007, 4.013, 2.838], [-2.007, 8.027, 2.838], [-10.033, 12.04, 2.838], [2.007, 4.013, 2.838], [-6.02, 8.027, 2.838], [-6.02, 12.04, 2.838], [-8.027, 16.053, 4.257], [0.0, 4.013, 4.257], [-4.013, 12.04, 4.257], [-8.027, 12.04, 4.257], [0.0, 8.027, 4.257], [-4.013, 8.027, 4.257], [-0.033, 2.006, 5.687], [-0.014, 6.023, 5.691], [-8.023, 10.03, 5.663], [-8.06, 14.049, 5.674], [-3.988, 6.023, 5.7], [-3.983, 10.027, 5.685], [-10.046, 10.05, 7.052], [-6.01, 9.982, 7.071], [1.967, 1.992, 7.108], [-5.988, 6.024, 7.132], [-2.039, 2.038, 7.133], [-1.991, 6.01, 7.164], [-6.026, 12.025, 8.394], [1.928, 4.017, 8.505], [-10.064, 12.013, 8.534], [-1.939, 8.04, 8.575], [-5.998, 8.025, 8.584], [-2.018, 4.013, 8.642], [-7.965, 12.002, 9.856], [-4.109, 12.033, 9.886], [3.914, 3.969, 9.907], [-3.93, 8.062, 9.993], [0.011, 3.999, 10.063], [-4.014, 4.049, 10.122], [-8.056, 10.019, 11.295], [-8.08, 13.969, 11.306], [-4.052, 10.097, 11.403], [0.012, 1.9, 11.413], [0.013, 6.009, 11.539], [-3.963, 6.135, 11.549], [-10.083, 10.538, 12.62], [-10.032, 13.172, 12.7], [-6.116, 9.493, 12.736], [-6.087, 6.919, 12.752], [2.086, 5.902, 12.899], [-1.95, 6.098, 13.133], [-2.159, 3.868, 14.32], [-4.839, 5.952, 14.913], [-3.082, 7.81, 14.915], [-6.026, 10.826, 14.903], [-6.447, 13.393, 14.883], [2.401, 4.272, 14.775], [-9.053, 13.81, 14.964], [-11.154, 11.913, 14.923], [-7.959, 8.825, 15.006], [-3.415, 10.322, 14.968], [-0.523, 7.488, 15.136], [0.024, 4.996, 15.157], [-7.541, 12.413, 17.095], [-1.154, 3.752, 17.072], [-7.032, 9.898, 17.199], [-4.508, 9.403, 17.143], [-10.124, 12.788, 17.136], [1.436, 3.291, 17.046], [-4.052, 6.863, 17.289], [-0.664, 1.262, 17.104], [-1.537, 6.352, 17.298], [-9.59, 10.275, 17.26], [-6.566, 7.348, 17.29], [-3.611, 4.312, 17.406], [-3.586, 10.324, 19.445], [-6.62, 13.303, 19.477], [2.384, 4.239, 19.326], [-0.583, 7.258, 19.613], [-2.054, 2.791, 19.415], [-5.065, 5.802, 19.492], [-8.082, 8.852, 19.414], [-11.108, 11.832, 19.395], [-3.107, 7.773, 19.567], [-6.136, 10.781, 19.53], [-9.149, 13.762, 19.387], [-0.138, 4.729, 19.381], [-7.164, 9.742, 21.745], [-10.109, 12.814, 21.667], [-1.069, 3.793, 21.692], [-4.111, 6.736, 21.763], [-1.558, 6.326, 21.902], [-4.647, 9.259, 21.594], [-7.551, 12.306, 21.779], [1.503, 3.371, 21.689], [-6.683, 7.174, 21.778], [-9.678, 10.275, 21.754], [-0.565, 1.286, 21.483], [-3.616, 4.192, 21.888]]}, "structure_relaxed_in_r2scan": {"lattice_angstrom": [[4.013, 4.013, 0.0], [-12.04, 12.04, 0.0], [3.223, -2.771, 38.792]], "species": ["Ga", "Ga", "Ga", "Ga", "Au", "Au", "Au", "Ga", "Ga", "Ga", "Ga", "Au", "Au", "Ga", "Ga", "Ga", "Ga", "Ga", "Ge", "Ge", "Ge", "Ge", "Ge", "Ge", "Ge", "Ge", "Ge", "Ge", "Ge", "Ge", "Ge", "Ge", "Ge", "Ge", "Ge", "Ge", "Ge", "Ge", "Ge", "Ge", "Ge", "Ge", "Ge", "Ge", "Ge", "Ge", "Ge", "Ge", "Ge", "Ge", "Ge", "Ge", "Ge", "Ge", "Ge", "Ge", "Ge", "Ge", "Ge", "Ge", "Ge", "Ge", "Ge", "Ge", "Ge", "Ge", "Ge", "Ge", "Ge", "Ge", "Ge", "Ge", "Ge", "Ge", "Ge", "Ge", "Ge", "Ge", "Ge", "Ge", "Ge", "Ge", "Ge", "Ge", "Ge", "Ge", "Ge", "Ge", "Ge", "Ge", "Ge", "Ge", "Ge", "Ge", "Ge", "Ge", "Ge", "Ge", "Ge", "Ge", "Ge", "Ge", "Ge", "Ge", "Ge", "Ge", "Ge", "Ge", "Ge", "Ge", "Ge", "Ge", "Ge", "Ge", "Ge", "Ge", "Ge", "Ge", "Ge", "Ge", "Ge", "Ge", "Ge", "Ge", "Ge", "Ge", "Ga", "Ga", "Ga", "Ga", "Au", "Au", "Ga", "Ga", "Ga", "Au", "Au", "Ga", "Ga", "Au", "Au", "Ga", "Au", "Ga", "Au", "Ga", "Ga", "Ga", "Ga", "Ga", "Au", "Au", "Au", "Au", "Ga", "Ga", "Ga", "Ga", "Ga", "Ga", "Ga", "Ga", "Au", "Au", "Au", "Au", "Ga", "Ga", "Ga", "Ga", "Ga", "Ga", "Ga", "Ga"], "cartesian_positions_angstrom": [[-0.134, 4.77, -15.179], [-8.452, 8.6, -14.918], [-11.116, 11.435, -14.894], [-3.209, 7.542, -14.988], [-6.963, 12.868, -14.915], [-0.648, 7.332, -14.956], [2.318, 4.068, -14.815], [-2.044, 2.667, -14.781], [-6.448, 10.332, -14.698], [-5.258, 5.851, -14.72], [-9.537, 13.528, -14.819], [-3.861, 10.058, -14.572], [-0.78, 3.952, -12.864], [-4.656, 7.961, -12.823], [-7.157, 8.054, -12.766], [-0.186, 0.236, -12.727], [-8.175, 12.156, -12.797], [-3.527, 3.884, -12.72], [-3.964, 10.03, -11.462], [-8.069, 10.044, -11.481], [-3.902, 5.987, -11.406], [0.016, 5.84, -11.338], [-8.081, 14.184, -11.367], [-0.037, 2.153, -11.235], [-6.023, 10.113, -10.05], [-1.948, 9.961, -10.021], [-6.039, 14.059, -9.992], [-1.963, 6.041, -9.91], [2.003, 2.088, -9.891], [1.974, 5.978, -9.856], [-6.007, 8.038, -8.639], [-10.027, 12.051, -8.541], [-2.038, 4.022, -8.494], [-6.015, 12.065, -8.54], [-1.993, 8.031, -8.488], [2.017, 4.014, -8.405], [-7.995, 8.032, -7.154], [-4.038, 8.045, -7.135], [-8.021, 12.042, -7.114], [-0.028, 4.015, -7.067], [-0.006, 8.045, -7.064], [-12.005, 12.038, -7.065], [-8.021, 10.028, -5.696], [-8.019, 14.036, -5.67], [-4.019, 6.048, -5.677], [-4.014, 10.046, -5.7], [0.003, 2.007, -5.659], [-0.003, 6.027, -5.663], [-2.007, 10.033, -4.257], [-6.02, 10.033, -4.257], [2.007, 6.02, -4.257], [-2.007, 6.02, -4.257], [-6.02, 14.047, -4.257], [-10.033, 14.047, -4.257], [-6.02, 8.027, -2.838], [-6.02, 12.04, -2.838], [-2.007, 4.013, -2.838], [-2.007, 8.027, -2.838], [-10.033, 12.04, -2.838], [2.007, 4.013, -2.838], [0.0, 8.027, -1.419], [-4.013, 8.027, -1.419], [-8.027, 16.053, -1.419], [0.0, 4.013, -1.419], [-4.013, 12.04, -1.419], [-8.027, 12.04, -1.419], [-4.013, 6.02, 0.0], [-4.013, 10.033, 0.0], [0.0, 2.007, 0.0], [0.0, 6.02, 0.0], [-8.027, 10.033, 0.0], [-8.027, 14.047, 0.0], [2.007, 6.02, 1.419], [-2.007, 6.02, 1.419], [-6.02, 14.047, 1.419], [-10.033, 14.047, 1.419], [-2.007, 10.033, 1.419], [-6.02, 10.033, 1.419], [-2.007, 4.013, 2.838], [-2.007, 8.027, 2.838], [-10.033, 12.04, 2.838], [2.007, 4.013, 2.838], [-6.02, 8.027, 2.838], [-6.02, 12.04, 2.838], [-8.027, 16.053, 4.257], [0.0, 4.013, 4.257], [-4.013, 12.04, 4.257], [-8.027, 12.04, 4.257], [0.0, 8.027, 4.257], [-4.013, 8.027, 4.257], [-0.022, 2.007, 5.687], [-0.011, 6.023, 5.69], [-8.02, 10.028, 5.663], [-8.052, 14.05, 5.674], [-3.993, 6.023, 5.705], [-3.985, 10.026, 5.687], [-10.039, 10.06, 7.054], [-6.006, 9.988, 7.076], [1.98, 1.995, 7.112], [-5.993, 6.025, 7.144], [-2.032, 2.037, 7.124], [-1.989, 6.01, 7.162], [-6.025, 12.035, 8.388], [1.944, 4.023, 8.503], [-10.051, 12.018, 8.541], [-1.937, 8.035, 8.581], [-6.001, 8.031, 8.592], [-2.01, 4.009, 8.628], [-7.955, 12.026, 9.86], [-4.111, 12.051, 9.881], [3.932, 3.989, 9.907], [-3.933, 8.052, 10.004], [0.018, 3.996, 10.038], [-4.0, 4.032, 10.119], [-8.033, 10.039, 11.285], [-8.054, 13.995, 11.307], [-4.044, 10.105, 11.379], [0.037, 1.919, 11.41], [0.024, 5.986, 11.521], [-3.974, 6.114, 11.561], [-10.05, 10.579, 12.608], [-10.004, 13.192, 12.682], [-6.088, 9.484, 12.702], [-6.114, 6.924, 12.745], [2.098, 5.906, 12.875], [-1.903, 6.047, 13.136], [-2.238, 3.826, 14.354], [-4.833, 5.937, 14.88], [-3.136, 7.772, 14.927], [-6.016, 10.795, 14.901], [-6.446, 13.394, 14.84], [2.389, 4.295, 14.783], [-9.055, 13.815, 14.962], [-11.162, 11.908, 14.899], [-7.986, 8.798, 14.999], [-3.409, 10.304, 14.962], [-0.602, 7.458, 15.129], [-0.008, 4.964, 15.118], [-7.532, 12.425, 17.042], [-1.134, 3.735, 17.063], [-7.088, 9.895, 17.143], [-4.56, 9.393, 17.117], [-10.118, 12.763, 17.104], [1.46, 3.269, 17.071], [-4.096, 6.844, 17.291], [-0.644, 1.241, 17.09], [-1.584, 6.319, 17.293], [-9.62, 10.269, 17.263], [-6.586, 7.351, 17.253], [-3.603, 4.299, 17.333], [-3.581, 10.3, 19.398], [-6.64, 13.288, 19.443], [2.394, 4.271, 19.33], [-0.579, 7.28, 19.572], [-2.052, 2.803, 19.38], [-5.072, 5.803, 19.482], [-8.093, 8.841, 19.364], [-11.102, 11.84, 19.382], [-3.11, 7.76, 19.546], [-6.129, 10.765, 19.44], [-9.164, 13.779, 19.339], [-0.14, 4.732, 19.36], [-7.164, 9.758, 21.632], [-10.095, 12.845, 21.625], [-1.094, 3.786, 21.642], [-4.115, 6.754, 21.73], [-1.568, 6.322, 21.852], [-4.648, 9.265, 21.558], [-7.545, 12.318, 21.734], [1.492, 3.378, 21.674], [-6.684, 7.2, 21.717], [-9.665, 10.308, 21.659], [-0.553, 1.292, 21.458], [-3.637, 4.217, 21.872]]}}, {"contact_face": "(110)", "contact_strains_percent": [-1.3, -7.0], "area_angstrom2": 96.6, "formula": "Au21Ga47Ge98", "electron_barrier_eV": 0.72, "hole_barrier_eV": -0.07, "interface_energy_J_per_m2": 0.65, "rough_electron_barriers_at_the_semiconductors_upper_and_lower_faces_from_the_field_in_its_middle_eV": [0.66, 0.78], "k_mesh": [4, 2, 1], "largest_force_eV_per_angstrom": 0.077, "relaxation_settled": true, "thickest_mixed_layer_angstrom": 0.0, "contact_atoms": 68, "contact_atoms_over_3.6_angstrom_from_the_semiconductors": 48, "structure_from_the_learned_potential": {"lattice_angstrom": [[8.027, 0.0, 0.0], [0.0, 12.04, 0.0], [-3.817, 6.013, 36.809]], "species": ["Ga", "Ga", "Ga", "Ga", "Au", "Au", "Au", "Au", "Ga", "Ga", "Ga", "Ga", "Ga", "Ga", "Au", "Au", "Ga", "Ga", "Ga", "Ga", "Au", "Au", "Ga", "Ga", "Ge", "Ge", "Ge", "Ge", "Ge", "Ge", "Ge", "Ge", "Ge", "Ge", "Ge", "Ge", "Ge", "Ge", "Ge", "Ge", "Ge", "Ge", "Ge", "Ge", "Ge", "Ge", "Ge", "Ge", "Ge", "Ge", "Ge", "Ge", "Ge", "Ge", "Ge", "Ge", "Ge", "Ge", "Ge", "Ge", "Ge", "Ge", "Ge", "Ge", "Ge", "Ge", "Ge", "Ge", "Ge", "Ge", "Ge", "Ge", "Ge", "Ge", "Ge", "Ge", "Ge", "Ge", "Ge", "Ge", "Ge", "Ge", "Ge", "Ge", "Ge", "Ge", "Ge", "Ge", "Ge", "Ge", "Ge", "Ge", "Ge", "Ge", "Ge", "Ge", "Ge", "Ge", "Ge", "Ge", "Ge", "Ge", "Ge", "Ge", "Ge", "Ge", "Ge", "Ge", "Ge", "Ge", "Ge", "Ge", "Ge", "Ge", "Ge", "Ge", "Ge", "Ge", "Ge", "Ge", "Ge", "Ge", "Ga", "Ga", "Ga", "Ga", "Ga", "Ga", "Ga", "Ga", "Au", "Au", "Au", "Au", "Ga", "Ga", "Ga", "Ga", "Au", "Ga", "Ga", "Ga", "Ga", "Ga", "Ga", "Ga", "Au", "Au", "Au", "Au", "Ga", "Ga", "Ga", "Ga", "Ga", "Ga", "Ga", "Ga", "Au", "Au", "Au", "Au", "Ga", "Ga", "Ga", "Ga"], "cartesian_positions_angstrom": [[5.956, 1.483, -14.973], [5.96, 10.569, -14.962], [2.061, 1.467, -15.021], [2.067, 10.585, -15.016], [4.011, 8.926, -15.131], [4.007, 3.124, -15.128], [8.032, 3.07, -14.922], [8.036, 8.98, -14.917], [6.026, 4.67, -14.767], [6.029, 7.381, -14.772], [1.998, 7.365, -14.817], [1.994, 4.684, -14.812], [8.022, 1.231, -13.088], [8.049, 10.82, -13.083], [5.399, 12.049, -12.919], [2.625, 12.052, -12.953], [4.011, 7.878, -12.703], [4.012, 4.179, -12.704], [8.034, 4.501, -12.522], [8.036, 7.553, -12.516], [5.897, 6.031, -12.481], [2.139, 6.028, -12.501], [4.018, 10.124, -11.562], [4.019, 1.936, -11.56], [8.039, 9.568, -11.051], [8.034, 2.487, -11.056], [5.313, 6.025, -9.994], [2.724, 6.025, -10.002], [5.926, 2.03, -9.948], [5.926, 10.023, -9.948], [2.12, 10.022, -9.943], [2.116, 2.027, -9.949], [2.11, 4.068, -8.561], [2.113, 7.983, -8.558], [5.927, 7.986, -8.557], [5.928, 4.068, -8.557], [6.049, 12.046, -8.533], [1.99, 12.046, -8.533], [8.032, 7.976, -7.216], [8.032, 4.072, -7.215], [4.018, 0.005, -7.122], [8.032, 0.004, -7.081], [4.017, 4.01, -7.031], [4.019, 8.038, -7.028], [4.014, 1.989, -5.664], [4.014, 6.022, -5.641], [4.014, 10.059, -5.664], [0.001, 2.06, -5.717], [0.001, 6.024, -5.708], [0.001, 9.987, -5.717], [6.02, 10.033, -4.257], [6.02, 2.007, -4.257], [6.02, 6.02, -4.257], [2.007, 10.033, -4.257], [2.007, 2.007, -4.257], [2.007, 6.02, -4.257], [6.02, 12.04, -2.838], [6.02, 4.013, -2.838], [6.02, 8.027, -2.838], [2.007, 12.04, -2.838], [2.007, 4.013, -2.838], [2.007, 8.027, -2.838], [0.0, 8.027, -1.419], [0.0, 0.0, -1.419], [0.0, 4.013, -1.419], [4.013, 8.027, -1.419], [4.013, 0.0, -1.419], [4.013, 4.013, -1.419], [0.0, 10.033, 0.0], [0.0, 2.007, 0.0], [0.0, 6.02, 0.0], [4.013, 10.033, 0.0], [4.013, 2.007, 0.0], [4.013, 6.02, 0.0], [2.007, 6.02, 1.419], [2.007, 10.033, 1.419], [2.007, 2.007, 1.419], [6.02, 6.02, 1.419], [6.02, 10.033, 1.419], [6.02, 2.007, 1.419], [2.007, 8.027, 2.838], [2.007, 12.04, 2.838], [2.007, 4.013, 2.838], [6.02, 8.027, 2.838], [6.02, 12.04, 2.838], [6.02, 4.013, 2.838], [4.013, 4.013, 4.257], [4.013, 8.027, 4.257], [4.013, 0.0, 4.257], [8.027, 4.013, 4.257], [8.027, 8.027, 4.257], [8.027, 0.0, 4.257], [4.012, 6.02, 5.698], [4.012, 10.029, 5.669], [4.012, 2.011, 5.67], [8.026, 6.02, 5.701], [8.018, 10.031, 5.681], [8.018, 2.008, 5.682], [2.01, 2.006, 7.088], [2.01, 10.027, 7.087], [6.004, 2.013, 7.105], [6.004, 10.019, 7.104], [2.008, 6.016, 7.141], [6.015, 6.016, 7.141], [2.025, 12.035, 8.493], [5.99, 12.035, 8.505], [2.001, 8.05, 8.547], [2.001, 3.982, 8.548], [5.998, 8.034, 8.57], [5.999, 3.998, 8.57], [-0.001, 12.034, 9.863], [-0.004, 8.07, 9.981], [-0.003, 3.957, 9.982], [4.001, 12.031, 9.967], [3.984, 8.046, 10.02], [3.985, 3.979, 10.02], [0.025, 6.014, 11.355], [0.032, 10.123, 11.377], [0.036, 1.9, 11.377], [3.895, 6.01, 11.422], [4.03, 10.071, 11.461], [4.032, 1.948, 11.46], [5.967, 6.008, 12.588], [6.067, 1.741, 12.834], [6.064, 10.274, 12.837], [2.016, 10.181, 12.851], [2.02, 1.844, 12.85], [1.93, 6.012, 12.894], [6.872, 3.929, 13.892], [6.871, 8.087, 13.892], [1.408, 8.09, 14.344], [1.411, 3.934, 14.34], [2.221, 12.034, 14.77], [6.223, 12.028, 14.818], [4.202, 1.673, 15.022], [4.196, 10.34, 15.008], [3.836, 7.657, 15.13], [3.84, 4.348, 15.121], [5.812, 6.006, 15.211], [0.19, 1.63, 15.057], [0.197, 10.402, 15.06], [0.447, 6.008, 15.596], [2.169, 1.308, 17.302], [2.149, 7.342, 17.361], [6.172, 1.352, 17.257], [6.161, 7.453, 17.367], [0.18, 9.025, 17.237], [0.182, 2.999, 17.242], [4.141, 9.075, 17.41], [4.145, 2.948, 17.418], [6.167, 10.671, 17.254], [6.162, 4.572, 17.374], [2.168, 10.718, 17.299], [2.153, 4.683, 17.359], [0.158, 10.452, 19.449], [0.202, 4.397, 19.506], [4.167, 10.434, 19.655], [4.207, 4.383, 19.636], [6.206, 6.015, 19.595], [6.171, 12.032, 19.61], [2.222, 6.012, 19.669], [2.159, 12.031, 19.713], [4.205, 7.646, 19.636], [4.167, 1.592, 19.665], [0.201, 7.632, 19.508], [0.158, 1.574, 19.454]]}, "structure_relaxed_in_r2scan": {"lattice_angstrom": [[8.027, 0.0, 0.0], [0.0, 12.04, 0.0], [-3.815, 6.011, 36.797]], "species": ["Ga", "Ga", "Ga", "Ga", "Au", "Au", "Au", "Au", "Ga", "Ga", "Ga", "Ga", "Ga", "Ga", "Au", "Au", "Ga", "Ga", "Ga", "Ga", "Au", "Au", "Ga", "Ga", "Ge", "Ge", "Ge", "Ge", "Ge", "Ge", "Ge", "Ge", "Ge", "Ge", "Ge", "Ge", "Ge", "Ge", "Ge", "Ge", "Ge", "Ge", "Ge", "Ge", "Ge", "Ge", "Ge", "Ge", "Ge", "Ge", "Ge", "Ge", "Ge", "Ge", "Ge", "Ge", "Ge", "Ge", "Ge", "Ge", "Ge", "Ge", "Ge", "Ge", "Ge", "Ge", "Ge", "Ge", "Ge", "Ge", "Ge", "Ge", "Ge", "Ge", "Ge", "Ge", "Ge", "Ge", "Ge", "Ge", "Ge", "Ge", "Ge", "Ge", "Ge", "Ge", "Ge", "Ge", "Ge", "Ge", "Ge", "Ge", "Ge", "Ge", "Ge", "Ge", "Ge", "Ge", "Ge", "Ge", "Ge", "Ge", "Ge", "Ge", "Ge", "Ge", "Ge", "Ge", "Ge", "Ge", "Ge", "Ge", "Ge", "Ge", "Ge", "Ge", "Ge", "Ge", "Ge", "Ge", "Ge", "Ge", "Ga", "Ga", "Ga", "Ga", "Ga", "Ga", "Ga", "Ga", "Au", "Au", "Au", "Au", "Ga", "Ga", "Ga", "Ga", "Au", "Ga", "Ga", "Ga", "Ga", "Ga", "Ga", "Ga", "Au", "Au", "Au", "Au", "Ga", "Ga", "Ga", "Ga", "Ga", "Ga", "Ga", "Ga", "Au", "Au", "Au", "Au", "Ga", "Ga", "Ga", "Ga"], "cartesian_positions_angstrom": [[5.986, 1.468, -15.038], [5.995, 10.579, -15.03], [2.018, 1.448, -15.077], [2.024, 10.599, -15.082], [4.007, 8.968, -15.084], [4.0, 3.082, -15.086], [8.024, 3.073, -14.877], [8.034, 8.974, -14.873], [6.019, 4.678, -14.72], [6.024, 7.372, -14.72], [1.997, 7.353, -14.792], [1.99, 4.692, -14.788], [8.014, 1.214, -13.09], [8.04, 10.834, -13.088], [5.401, 12.048, -12.967], [2.654, 12.042, -13.015], [4.014, 7.867, -12.677], [4.014, 4.183, -12.68], [8.027, 4.509, -12.501], [8.026, 7.539, -12.496], [5.895, 6.025, -12.424], [2.134, 6.025, -12.462], [4.013, 10.155, -11.51], [4.014, 1.896, -11.51], [8.034, 9.559, -11.06], [8.032, 2.491, -11.062], [5.298, 6.023, -9.943], [2.736, 6.024, -9.959], [5.929, 2.048, -9.937], [5.929, 10.001, -9.939], [2.103, 10.005, -9.93], [2.101, 2.039, -9.934], [2.099, 4.07, -8.543], [2.1, 7.974, -8.54], [5.931, 7.978, -8.537], [5.93, 4.069, -8.535], [6.04, 12.044, -8.549], [1.989, 12.043, -8.541], [8.028, 7.985, -7.199], [8.029, 4.059, -7.199], [4.015, 0.002, -7.135], [8.025, 0.002, -7.1], [4.012, 4.014, -7.024], [4.014, 8.029, -7.023], [4.013, 1.983, -5.668], [4.014, 6.021, -5.637], [4.013, 10.061, -5.667], [0.0, 2.045, -5.72], [0.002, 6.022, -5.705], [0.001, 9.998, -5.719], [6.02, 10.033, -4.257], [6.02, 2.007, -4.257], [6.02, 6.02, -4.257], [2.007, 10.033, -4.257], [2.007, 2.007, -4.257], [2.007, 6.02, -4.257], [6.02, 12.04, -2.838], [6.02, 4.013, -2.838], [6.02, 8.027, -2.838], [2.007, 12.04, -2.838], [2.007, 4.013, -2.838], [2.007, 8.027, -2.838], [0.0, 8.027, -1.419], [0.0, 0.0, -1.419], [0.0, 4.013, -1.419], [4.013, 8.027, -1.419], [4.013, 0.0, -1.419], [4.013, 4.013, -1.419], [0.0, 10.033, 0.0], [0.0, 2.007, 0.0], [0.0, 6.02, 0.0], [4.013, 10.033, 0.0], [4.013, 2.007, 0.0], [4.013, 6.02, 0.0], [2.007, 6.02, 1.419], [2.007, 10.033, 1.419], [2.007, 2.007, 1.419], [6.02, 6.02, 1.419], [6.02, 10.033, 1.419], [6.02, 2.007, 1.419], [2.007, 8.027, 2.838], [2.007, 12.04, 2.838], [2.007, 4.013, 2.838], [6.02, 8.027, 2.838], [6.02, 12.04, 2.838], [6.02, 4.013, 2.838], [4.013, 4.013, 4.257], [4.013, 8.027, 4.257], [4.013, 0.0, 4.257], [8.027, 4.013, 4.257], [8.027, 8.027, 4.257], [8.027, 0.0, 4.257], [4.014, 6.019, 5.699], [4.015, 10.028, 5.67], [4.015, 2.011, 5.67], [8.028, 6.019, 5.699], [8.02, 10.03, 5.682], [8.02, 2.009, 5.683], [2.013, 2.006, 7.087], [2.013, 10.027, 7.086], [6.007, 2.014, 7.108], [6.008, 10.019, 7.107], [2.008, 6.016, 7.139], [6.021, 6.017, 7.141], [2.035, 12.035, 8.489], [5.992, 12.036, 8.503], [2.011, 8.05, 8.543], [2.011, 3.983, 8.544], [6.006, 8.031, 8.57], [6.006, 4.002, 8.57], [0.008, 12.034, 9.858], [0.01, 8.076, 9.978], [0.009, 3.952, 9.978], [4.008, 12.033, 9.966], [3.991, 8.04, 10.013], [3.991, 3.986, 10.014], [0.043, 6.015, 11.336], [0.03, 10.126, 11.384], [0.031, 1.901, 11.383], [3.908, 6.014, 11.423], [4.032, 10.056, 11.446], [4.033, 1.968, 11.447], [5.987, 6.009, 12.591], [6.057, 1.769, 12.828], [6.057, 10.249, 12.83], [2.026, 10.215, 12.843], [2.026, 1.808, 12.843], [1.945, 6.011, 12.892], [6.916, 3.92, 13.948], [6.916, 8.098, 13.947], [1.48, 8.099, 14.34], [1.48, 3.926, 14.34], [2.187, 12.032, 14.786], [6.204, 12.031, 14.772], [4.19, 1.727, 14.949], [4.187, 10.291, 14.94], [3.894, 7.643, 15.174], [3.896, 4.369, 15.173], [5.866, 6.008, 15.206], [0.165, 1.662, 15.041], [0.166, 10.364, 15.044], [0.473, 6.013, 15.617], [2.138, 1.276, 17.301], [2.151, 7.355, 17.317], [6.172, 1.313, 17.246], [6.124, 7.467, 17.362], [0.157, 9.034, 17.254], [0.159, 2.987, 17.256], [4.129, 9.142, 17.403], [4.133, 2.877, 17.412], [6.169, 10.706, 17.246], [6.126, 4.554, 17.365], [2.136, 10.749, 17.307], [2.154, 4.661, 17.316], [0.149, 10.426, 19.46], [0.185, 4.425, 19.482], [4.148, 10.433, 19.669], [4.2, 4.359, 19.592], [6.163, 6.015, 19.562], [6.173, 12.029, 19.65], [2.232, 6.008, 19.613], [2.133, 12.034, 19.784], [4.197, 7.666, 19.589], [4.152, 1.588, 19.678], [0.19, 7.6, 19.483], [0.146, 1.598, 19.463]]}}], "notes_on_the_results": {"notes": ["at hole barriers under 0.02 eV the Fermi level is inside r²SCAN's own valence band, whose holes may hold the barrier up", "the search could add or remove atoms at the chemical potentials given, as if from a reservoir, and the interface energy includes what that gained; had the two crystals been their only source, with pure elements left over, the same cells would give 0.71 J/m², or less if those elements reacted in turn"]}, "run_times": ["structure search with the learned potential PET-MAD, 5 runs (128 to 174 atoms): 703 to 1,285 s each on 16 vCPUs (AMD EPYC).", "r²SCAN relaxation in our DFT code, 3 runs (128 to 166 atoms): 181 to 273 s each on 16 vCPUs (AMD EPYC, Intel Xeon).", "r²SCAN single point in our DFT code (128 atoms): 724 s on 16 vCPUs (AMD EPYC).", "r²SCAN single point in our DFT code, 3 runs (131 to 174 atoms): 106 to 449 s each on 60 vCPUs (AMD EPYC, Intel Xeon).", "r²SCAN relaxation in our DFT code (174 atoms): 149 s on 60 vCPUs (AMD EPYC)."]}